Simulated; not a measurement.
{"formula": "Ba2AlCrTe5", "space_group": "Cmc2_1", "property": "altermagnetism and spin splitting", "method": {"name": "r²SCAN+rVV10", "program": "dft", "known_error": "Its classing of a given order agreed with a second analysis for all 137 antiferromagnets in our tests, so it is as sure as the calculated order and structure."}, "notes": ["These values belong to the calculated collinear order, which may well not be the real one, and another order would have others.", "The values leave out spin–orbit coupling.", "The remaining notes are on the crystal's structure and ground state.", "Without a U, the gap in r²SCAN+rVV10 of a compound with moments on an open d shell can be several times too narrow.", "With spin–orbit coupling a gap in r²SCAN+rVV10 is usually too narrow, so it needn't be nearer the real one than the gap without.", "r²SCAN+rVV10 can choose the wrong magnetic order, or give one to a crystal that really has none."], "caution": "The crystal's structure or ground state is in some doubt; see the notes after the results.", "structure": {"cell": {"a": 4.355, "b": 20.108, "c": 13.718}, "sites": [["Ba", "4a", 0, 0.1204, 0], ["Ba", "4a", 0, 0.1308, 0.3752], ["Al", "4a", 0, 0.4325, 0.2508], ["Cr", "4a", 0, 0.2059, 0.6625], ["Te", "4a", 0, 0.0595, 0.6389], ["Te", "4a", 0, 0.2885, 0.0334], ["Te", "4a", 0, 0.3057, 0.3002], ["Te", "4a", 0, 0.3426, 0.6842], ["Te", "4a", 0, 0.4996, 0.4086]], "relaxed_in": "r²SCAN+rVV10", "starting_structure": "a calculated one from the Alexandria database"}, "values": {"is_altermagnet": false, "largest_spin_moment_within_a_sphere_μB": 3.28, "best_other_order_less_best_altermagnet_meV_per_magnetic_atom": -2.5}, "ground_state": {"method": "r²SCAN+rVV10", "program": "dft", "energy_above_hull_meV_per_atom": 55, "magnetic_order": "antiferromagnetic", "kind_of_order_is_decided_in_this_method": false}, "notes_on_the_results": {"notes": ["In the calculated order, spins are parallel out to 9.64 Å, and opposed in all of the Cr–Cr pairs at 10.29 Å and in all at 10.75 Å. The real crystal's pattern can be another.", "It isn't an altermagnet, since a translation takes one spin's atoms to the other's, which makes the two spins' bands the same at every k-point. Of the orders that were searched, the best altermagnet lies 2.5 meV per Cr higher. That compares the best order of each sort on the structure and k-points of the search's rougher runs, and so leaves out what each gains by relaxing.", "The remaining notes are on the crystal's structure and ground state.", "The magnetic order is undecided, since the lowest states are too close to rank with confidence.", "The ground state's band edges weren't searched for again with spin–orbit coupling, so its gap with that may be too wide."]}}